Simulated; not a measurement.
{"formula": "Sn2I3Cl", "space_group": "C2/m", "property": "orbital make-up of the electronic states", "method": {"name": "r²SCAN+rVV10, with Löwdin's projections of the states", "program": "our DFT code", "known_error": "In our tests on 61 crystals, our DFT code and VASP agreed within 0.05 eV on a centre and 1 point on a share nine times in ten, but another choice of orbitals often changes a share by 10 to 60% of itself, and typically moves a centre by 0.1 eV, or by 0.3 for an early metal's d and 0.7 for a metal's p."}, "notes": ["Our DFT code projects the states on free atoms' orbitals, made orthogonal by Löwdin's method, and our own script averages over energy, so counts and shares are approximate.", "A shell's centre is the mean energy of the middle 80% of its filled states, over all its element's atoms, and its marks are the means around their 10% and 90% points. Its count includes its share of the bonds, so a formally empty shell has one too.", "Energies are from the valence-band top, and states are counted down to −17 eV. A shell may have gaps between its marks, so its centre is a mean and needn't be a level. Weight in a distant band can pull a mark far out, and the centre too.", "The shares of the highest filled and the lowest empty state are means over any states that are degenerate with them. Those within 0.3 eV can differ, since a flatter band nearby can outweigh that state.", "The rest of the states lies in shells that aren't named, such as most elements' outer s, or in no orbital, as between the atoms.", "These states are calculated without spin–orbit coupling, which would split I 5p and Sn 5p.", "The remaining notes are on the crystal's structure and ground state.", "The gap of a halide in r²SCAN+rVV10 is typically 25 to 35% too narrow, by our tests.", "With spin–orbit coupling a gap in r²SCAN+rVV10 is usually too narrow, so it needn't be nearer the real one than the gap without."], "values": {"filled_shells": {"Sn 5s": {"electrons_per_atom": 2.0, "centre_eV": -5.15, "lower_mark_eV": -7.4, "upper_mark_eV": -0.4}, "Sn 5p": {"electrons_per_atom": 1.6, "centre_eV": null, "lower_mark_eV": null, "upper_mark_eV": -1.4}, "I 5p": {"electrons_per_atom": 5.2, "centre_eV": -1.81, "lower_mark_eV": -4.0, "upper_mark_eV": -0.5}, "Cl 3p": {"electrons_per_atom": 5.5, "centre_eV": -2.79, "lower_mark_eV": -4.5, "upper_mark_eV": -1.1}}, "shares_within_0.3_eV_of_the_valence_band_top_percent": {"I 5p": 65, "Sn 5s": 22, "Cl 3p": 8, "Sn 5p": 3, "the rest": 1}, "shares_within_0.3_eV_of_the_conduction_band_bottom_percent": {"Sn 5p": 75, "I 5p": 10, "Cl 3p": 2, "Sn 5s": 1, "the rest": 12}, "shares_of_the_highest_filled_state_percent": {"I 5p": 74, "Sn 5s": 20, "Sn 5p": 4, "Cl 3p": 1, "the rest": 1}, "shares_of_the_lowest_empty_state_percent": {"Sn 5p": 75, "I 5p": 7, "Sn 5s": 2, "Cl 3p": 2, "the rest": 14}}, "structure": {"cell": {"a": 17.898, "b": 4.433, "c": 12.472, "beta": 117.29}, "sites": [["Sn", "4i", 0.1155, 0, 0.4318], ["Sn", "4i", 0.3697, 0, 0.1724], ["I", "4i", 0.1492, 0, 0.0128], ["I", "4i", 0.2692, 0, 0.3761], ["I", "4i", 0.4452, 0, 0.7762], ["Cl", "4i", 0.0686, 0, 0.6528]], "relaxed_in": "r²SCAN+rVV10", "starting_structure": "a calculated one from the Alexandria database"}, "ground_state": {"method": "r²SCAN+rVV10", "program": "our DFT code", "energy_above_hull_meV_per_atom": 32, "magnetic_order": "none"}, "notes_on_the_results": {"notes": ["Part of Sn 5p lies far down, among the s bands, which pull its lower mark down to −12.0 eV, and can pull its centre too, which comes out at −3.72 eV, so neither is given as a value."]}, "run_times": {"this_property": ["Our DFT code, r²SCAN+rVV10 single point with density of states (12 atoms, 6×6×6 k-mesh, 13×13×13 k-mesh for the density of states): 3.8 min on 16 vCPUs (Intel Xeon)."]}}